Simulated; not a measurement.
{"formula": "MgCrN2", "space_group": "P6_3/mmc", "property": "orbital make-up of the electronic states", "method": {"name": "r²SCAN, with Löwdin's projections of the states", "program": "our DFT code", "known_error": "In our tests on 61 crystals, our DFT code and VASP agreed within 0.05 eV on a centre and 1 point on a share nine times in ten, but another choice of orbitals often changes a share by 10 to 60% of itself, and typically moves a centre by 0.1 eV, or by 0.3 for an early metal's d and 0.7 for a metal's p."}, "notes": ["Our DFT code projects the states on free atoms' orbitals, made orthogonal by Löwdin's method, and our own script averages over energy, so counts and shares are approximate.", "A shell's centre is the mean energy of the middle 80% of its filled states, over all its element's atoms, and its marks are the means around their 10% and 90% points. Its count includes its share of the bonds, so a formally empty shell has one too.", "What a shell has below the lowest energy that is counted, as in the 2s bands of N, O and F, is left out, so its count can be short.", "Energies are from the valence-band top, and states are counted down to −12 eV. A shell may have gaps between its marks, so its centre is a mean and needn't be a level. Weight in a distant band can pull a mark far out, and the centre too.", "The shares of the highest filled and the lowest empty state are means over any states that are degenerate with them. Those within 0.3 eV can differ, since a flatter band nearby can outweigh that state.", "The rest of the states lies in shells that aren't named, such as most elements' outer s, or in no orbital, as between the atoms. Most metals' empty p shells aren't projected on, so their neighbours' counts and shares take in part of that weight.", "The remaining notes are on the crystal's structure and ground state.", "A non-collinear magnetic order, of which none was calculated, may be lower.", "r²SCAN can choose the wrong magnetic order, or give one to a crystal that really has none."], "caution": "The crystal's structure or ground state is in some doubt; see the notes after the results.", "values": {"filled_shells": {"Cr 3d": {"electrons_per_atom": 4.4, "centre_eV": -3.15, "lower_mark_eV": -6.3, "upper_mark_eV": -0.8}, "N 2p": {"electrons_per_atom": 4.4, "centre_eV": -4.18, "lower_mark_eV": -6.6, "upper_mark_eV": -2.0}}, "shares_within_0.3_eV_of_the_valence_band_top_percent": {"Cr 3d": 67, "N 2p": 29, "the rest": 4}, "shares_within_0.3_eV_of_the_conduction_band_bottom_percent": {"Cr 3d": 75, "N 2p": 20, "the rest": 5}, "shares_of_the_highest_filled_state_percent": {"Cr 3d": 68, "N 2p": 28, "the rest": 4}, "shares_of_the_lowest_empty_state_percent": {"Cr 3d": 79, "N 2p": 17, "the rest": 4}}, "structure": {"cell": {"a": 2.801, "c": 10.203}, "sites": [["Mg", "2a", 0, 0, 0], ["Cr", "2c", "1/3", "2/3", 0.25], ["N", "4f", "1/3", "2/3", 0.634]], "relaxed_in": "r²SCAN", "starting_structure": "a calculated one from the Open Quantum Materials Database"}, "ground_state": {"method": "r²SCAN", "program": "our DFT code", "energy_above_hull_meV_per_atom": 54, "magnetic_order": "antiferromagnetic"}, "notes_on_the_results": {"notes": ["The remaining notes are on the crystal's structure and ground state.", "Another structure of this formula, one built by analogy with a form of MgMnN₂, in space group C2/m, lies 19 meV per atom below the crystal.", "Without a U, the gap in r²SCAN of a compound with moments on an open d shell can be several times too narrow."]}, "run_times": {"this_property": ["Our DFT code, r²SCAN single point with density of states (32 atoms, 90 k-points, 720-point k-mesh for the density of states, spin-polarised): 1.7 min on 16 vCPUs (AMD EPYC)."]}}